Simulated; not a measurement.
{"formula": "Ta2WGa2", "space_group": "P4/mbm", "property": "optical response and colour of a metal", "method": {"name": "r²SCAN", "program": "dft", "known_error": "In our tests on 21 metals, its reflectance near 633 nm missed the measured one by 4 percentage points in the median, but by 19 to 28 in copper, TiN and AuAl₂, and in an earlier test by 38 in VN."}, "notes": ["The spectrum is that of independent particles, without local fields or spin–orbit coupling. The free electrons' damping isn't calculated, but taken as 0.1 eV. The transitions between bands are smeared by 0.1 eV, and their lifetimes, which would smooth peaks and dips, are left out.", "A reflectance is a flat surface's at normal incidence, and the colour is that of its mirror reflection in daylight. They and ε are means over polarisations. The film is free-standing and has that mean ε, and the sunlight is AM1.5G. The sphere is far smaller than the wavelength, and a value for a range is a mean over photon energy.", "The lowest plasmon is taken as the first energy at which ε₁ rises through zero with an ε₂ under 2, or under 5 if that zero is sharp. The strongest peak of energy loss can lie far higher. Over 8 eV ε₁ often grazes zero, so the plasmon can be many eV wide, and another zero could have counted. Its energy hasn't been tested against measurement."], "values": {"unscreened_plasma_energy_of_free_electrons_eV": 2.51, "least_unscreened_plasma_energy_over_polarisations_eV": 2.11, "polarisation_of_plasmon_and_onset": "across c", "lowest_plasmon_eV": 20.16, "interband_onset_eV": null, "reflectance_percent": {"450 nm": 47, "550 nm": 48, "633 nm": 50, "650 nm": 50}, "permittivity_at_633_nm": {"ε1": 4.0, "ε2": 19}, "interband_ε2": {"0.5 eV": 87, "0.75 eV": 59, "1 eV": 39, "1.25 eV": 33, "1.5 eV": 26, "2 eV": 19, "3 eV": 17, "5 eV": 10}, "colour_CIELAB": {"L*": 75, "a*": 0, "b*": 1, "C*": 1}, "sunlight_absorbed_by_an_opaque_piece_percent": 44, "daylight_through_a_10_nm_film_percent": 24, "width_of_hyperbolic_range_eV": 0.0, "absorption_of_a_small_sphere_in_water_um2_per_um3": {"400 to 700 nm": 12, "700 to 1350 nm": 5.0}, "mean_interband_ε2_from_800_to_2500_nm": 46}, "structure": {"cell": {"a": 6.723, "c": 3.517}, "sites": [["Ta", "4g", 0.1747, 0.6747, 0], ["W", "2b", 0, 0, 0.5], ["Ga", "4h", 0.3726, 0.8726, 0.5]], "relaxed_in": "r²SCAN", "starting_structure": "a calculated one from the Alexandria database"}, "ground_state": {"method": "r²SCAN", "program": "dft", "energy_above_hull_meV_per_atom": 42, "magnetic_order": "none"}, "notes_on_the_results": {"notes": ["The free electrons' plasma energy is 2.51 eV (2.7 across c and 2.1 along c). The plasmon is given for light polarised across c, where the crystal conducts best. That polarisation's ε₁ first rises through zero at 0.22 eV, but with an ε₂ of 172 that is too damped to count as a plasmon. The lowest zero that is sharp, or has little loss, is the plasmon at 20.16 eV.", "For light polarised across c, the ε₂ of the transitions between bands is already over 1 at 0.3 eV, the lowest energy that is looked at, so no onset is given. A clear window, in which it stays under 1 just above the plasmon, is looked for only where the plasmon lies under 5 eV.", "At 633 nm, depending on the polarisation, it reflects 51% across c and 47% along c, a contrast of 5 points by the unrounded values.", "The absorption of a small sphere of it in water has no strong, clear peak between 0.5 and 5 eV, but rises to 48 μm² per μm³ by 5 eV. The sphere's plasmon needs ε₁ near −3.5 and a small ε₂.", "From 5.35 eV to 6.43 eV, ε₁ is negative for one polarisation and positive for another, and that is the widest of several such stretches. But to count as hyperbolic it has to be larger in size than ε₂ in both, and no such range is 0.05 eV wide. Within that stretch it comes nearest at 5.76 eV, where ε is 1.7 + 8.7i across c and −1.6 + 10i along c."]}, "run_times": {"this_property": ["r²SCAN single point with independent-particle optics (10 atoms, 384 k-points, 96-point k-mesh for the optics, 148 bands, k·p interpolation between the k-points): 72 s on 4 vCPUs (AMD EPYC)."]}}